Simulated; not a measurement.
{"formula": "Ca6PdBi2", "space_group": "P-62m", "property": "electric field gradients and quadrupole couplings", "method": {"name": "r²SCAN+rVV10", "program": "our DFT code", "known_error": "In our tests on 74 crystals, none a known magnet or with a U, 83 quadrupole couplings lay typically 10% from the measured ones, but small ones can be far off, and in four salts with nearly degenerate d orbitals Fe's Mössbauer splittings were mostly 1.6 to 3 times too large."}, "notes": ["The gradients are for atoms at rest. Vzz is the tensor's principal value of largest size. A coupling is the size of eQVzz/h, for the isotope's tabulated quadrupole moment Q (Stone, IAEA, INDC(NDS)-0833, 2021, and for Bi arXiv:2503.19488). A site's number counts its element's sites in the structure's order. The gradients are calculated with harder PAW data than usual, which can change the gradients at elements other than Bi by about a tenth.", "Spin–orbit coupling is left out, which can move the gradients at and beside Bi. In our tests it moved some heavy elements' by next to nothing, and Bi's in Bi₂Se₃ by over half.", "The gradient at Pd is what is left of large parts that cancel. In our repeats of gradients over 0.3 × 10²¹ V/m² that passed our other checks, our DFT code's and VASP's sizes differed by over a quarter at 3 of 36 sites of Pd and 12 of 55 of Pt.", "The gradients are those of the magnetic state, whose order, uneven filling of the orbitals or slight distortion can give a site a gradient or an asymmetry that the structure's symmetry forbids. Where it makes a site's atoms differ, the largest is given. An NQR line leaves out the hyperfine field of that order, which would split it."], "caution": "Some of these results are doubtful; see the notes after them.", "values": {"sites": {"Ca1": {"Vzz_1e21_V_per_m2": -0.28, "asymmetry": 0.94, "isotope": "43Ca", "quadrupole_coupling_size_MHz": 0.272, "highest_NQR_line_MHz": 0.053}, "Ca2": {"Vzz_1e21_V_per_m2": 1.45, "asymmetry": 0.28, "isotope": "43Ca", "quadrupole_coupling_size_MHz": 1.43, "highest_NQR_line_MHz": 0.304}, "Pd": {"Vzz_1e21_V_per_m2": 7.7, "asymmetry": 0.0, "isotope": "105Pd", "quadrupole_coupling_size_MHz": 123, "highest_NQR_line_MHz": 36.9}, "Bi": {"Vzz_1e21_V_per_m2": -2.33, "asymmetry": 0.0, "Vzz_axis": "along c", "isotope": "209Bi", "quadrupole_coupling_size_MHz": 23.8, "highest_NQR_line_MHz": 3.97}}}, "structure": {"cell": {"a": 8.398, "c": 4.525}, "sites": [["Ca", "3f", 0.4061, 0, 0], ["Ca", "3g", 0.757, 0, 0.5], ["Pd", "1a", 0, 0, 0], ["Bi", "2d", "1/3", "2/3", 0.5]], "relaxed_in": "r²SCAN+rVV10", "starting_structure": "a calculated one from the Alexandria database"}, "ground_state": {"method": "r²SCAN+rVV10", "program": "our DFT code", "energy_above_hull_meV_per_atom": 52, "magnetic_order": "ferromagnetic", "kind_of_order_is_decided_in_this_method": false}, "notes_on_the_results": {"notes": ["By Löwdin's projections, Bi's p orbital along the axis of Vzz holds 1.42 electrons, and the two across it 1.41 each on average. These counts move charge from anions to cations, so they compare only between sites with like neighbours, and to about 0.03 electron. In our tests an imbalance of under 0.2 electron followed the gradient poorly.", "At Ca1, Ca2 and Pd, a coarser mesh of k-points may change the gradient by up to a quarter, or by 0.04 × 10²¹ V/m² where it is small.", "Where the asymmetry is near 1, Vzz's sign and axis say little.", "The remaining notes are on the crystal's structure and ground state.", "The magnetic order is undecided, since a rougher run with opposed spins, which are slight within the atomic spheres, ended near or below parallel spins and wasn't followed up. DFT often gives a metal weak moments that the real one lacks, so this one's may not be real."]}, "run_times": {"this_property": ["Our DFT code, r²SCAN+rVV10 single point with electric field gradients, 2 runs (9 atoms, spin-polarised, 800 eV cutoff): 2.9 min (896 k-points) and 4.1 min (1,800 k-points) on 16 vCPUs (AMD EPYC).", "Our DFT code, r²SCAN+rVV10 single point (9 atoms, 396 k-points, spin-polarised): 50 s on 16 vCPUs (AMD EPYC).", "Together these used 2.1 vCPU-hours."]}}